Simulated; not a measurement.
{"formula": "AuScTe2", "space_group": "P2_1/c", "property": "band gap", "method": {"name": "HSE06, without phonons or spin–orbit coupling, but for the values that name the coupling", "program": "dft", "known_error": "In our tests on 150 semiconductors to which it gave 1 to 4 eV, HSE06 missed the measured gap by 0.3 eV on average, and was up to about 1 eV too narrow in ionic ones."}, "notes": ["The change that spin–orbit coupling makes to the gap is from HSE06 made self-consistent with it.", "In our tests on 16 gaps under 4 eV, HSE06 with the coupling was 0.2 eV narrower than measured on average, and it can be 1 eV narrower in an ionic crystal."], "values": {"band_gap_eV": 1.13, "gap_type": "direct", "valence_top_at": "Γ", "conduction_bottom_at": "Γ", "least_direct_gap_eV": 1.13, "band_gap_with_spin_orbit_eV": 0.97, "least_direct_gap_with_spin_orbit_eV": 0.97}, "structure": {"cell": {"a": 8.34, "b": 7.052, "c": 8.761, "beta": 118.1}, "sites": [["Au", "4e", 0.1172, 0.156, 0.0641], ["Sc", "4e", 0.0421, 0.5413, 0.8158], ["Te", "4e", 0.2247, 0.7181, 0.1637], ["Te", "4e", 0.3203, 0.2475, 0.4012]], "relaxed_in": "r²SCAN+rVV10", "starting_structure": "a calculated one from the Alexandria database"}, "ground_state": {"method": "r²SCAN+rVV10", "program": "dft", "energy_above_hull_meV_per_atom": 82, "band_gap_eV": 0.7, "band_gap_with_spin_orbit_eV": 0.57, "magnetic_order": "none"}, "run_times": {"this_property": ["HSE06 single point with band energies (16 atoms, 36 k-points, bands at 8 k-points): 45 s on 32 vCPUs (AMD EPYC).", "HSE06 single point (16 atoms, 8 k-points): 20 s on 16 vCPUs (AMD EPYC).", "HSE06+SOC single point (16 atoms, 8 k-points): 1.9 min on 16 vCPUs (AMD EPYC).", "Together these used 59 vCPU-minutes."]}}